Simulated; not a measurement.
{"title": "HF breaking the Si–N back bond of (*N)₃Si(NH₂), with H₂O as the proton's relay, on amorphous Si₃N₄ with 4.3 NH₂ and 4.3 NH per nm², at site 3", "sort": "cleavage of a back bond", "process": "chemical etching, by neutral molecules or atoms in a vacuum, with no ions, light or solvent", "equation": "(*N)₃Si(NH₂) + HF(g) + H₂O(g) → (*N)₂SiF(NH₂) + *NH + H₂O(g)", "notation": "A star marks an atom that is bound to the rest of the solid, a dot a dangling bond, and (g) one molecule or atom in the gas.", "surface": "amorphous Si₃N₄ with 4.3 NH₂ and 4.3 NH per nm². The values are those of this slab's site 3 alone, and a glass's other sites can differ widely, even with the same formula.", "molecules": ["HF, hydrogen fluoride", "H₂O, water"], "series": [{"series": "A molecule breaks one of a surface atom's bonds (the etchant: HF; the surface: amorphous Si₃N₄ with 4.3 NH₂ and 4.3 NH per nm²; the site: 3; the bond: to *N (a back bond); the atom's end groups: (NH₂); the atom's bonds to the solid: 3)", "what_changes": "the proton's relay", "here": "H₂O"}, {"series": "A molecule breaks one of a surface atom's bonds (the etchant: HF; the proton's relay: H₂O; the surface: amorphous Si₃N₄ with 4.3 NH₂ and 4.3 NH per nm²; the site: 3; the bond: to *N (a back bond); the atom's bonds to the solid: 3)", "what_changes": "the atom's end groups", "here": "(NH₂)"}, {"series": "A molecule breaks one of a surface atom's bonds (the etchant: HF; the proton's relay: H₂O; the atom's end groups: (NH₂); the atom's bonds to the solid: 3; the kind of bond: one to the solid)", "what_changes": "the surface and its site, and where an atom has unlike bonds the one that breaks", "here": "amorphous Si₃N₄ with 4.3 NH₂ and 4.3 NH per nm²; site 3; (*N)₃Si(NH₂); bond to *N (a back bond)"}], "method": {"slab": "The slab was cut from a glass that learned NEP potentials quenched from the melt, and that r²SCAN+rVV10 relaxed to zero stress. Its lower part is held, and the cut bonds there are capped with H. The learned PET-MAD-S 1.6 annealed both the glass and the slab's top, and r²SCAN+rVV10 then chose among several forms. For this record DFT relaxed all but the 39 held atoms of the slab's 105 (Si₃₁N₄₆H₂₈), in a periodic cell of 10.73 by 10.87 Å at 87° (1.16 nm²) that is 25 Å high. The cell's sides and the held atoms' places were set beforehand, with our DFT code, another plane-wave PAW code.", "dft": "Plane-wave PAW DFT in VASP 6.6.1, with a cutoff of 500 eV, the Γ point alone, Gaussian smearing of 0.01 eV and a dipole correction. Each gas is one molecule in a box, at the same cutoff. The PAW datasets are VASP's F_GW_new, H_GW, N_GW_new, O_GW_new and Si, whose projectors are applied in real space on slabs. Structures were converged on r²SCAN+rVV10's own forces, to 0.03 eV/Å unless a doubt says otherwise, by our optimiser, in which a learned potential only chooses the next point. A few later relaxations took BFGS steps instead. Each energy is then a single point from a fresh start, with its total moment held at a whole number. Where a closed shell on a slab had orbitals that polarise easily, or a narrow gap, a start with opposed moments was tried too, and a triplet if that won, if the gap was narrow or, in r²SCAN+rVV10, if one atom had filled and empty levels close together. A molecule with a small gap was tried at other total moments. Other methods began from r²SCAN+rVV10's moments, and on a slab kept an open shell's total. The lowest state is given, and that search can miss a lower one. The values in HSE06-D3(BJ), rev-vdW-DF2 and RPBE are such single points on r²SCAN+rVV10's structures, and not those methods' own minima or saddles. RPBE has no dispersion term, so can put a state that dispersion binds, as it does a large adsorbed molecule, far too high. Short launches in RPBE start each run, seed its spins, and print the charges of r²SCAN+rVV10's orbitals, which they then hold still. Their energies and forces, of which VASP can warn, aren't used. HSE06's exact exchange is on VASP's coarser grid (PRECFOCK = Fast), which by an estimate puts about 1% of such cases off by 0.02 to 0.05 eV, or over 10% of a small value.", "search": "Paths were searched with the potential PET-MAD (PET-MAD-S 1.6, learned from r²SCAN without spin), with D3(BJ) added. From 3 choices of reacting atoms it relaxed 162 poses with the bonds half made, tried to climb from 16 of them to saddles, and drove the bonds from 42 other starts, and found 2 paths, repeats included. 3 of the lowest paths were then tried in DFT. Each saddle has a negative curvature in DFT, and was followed down on both sides. A lower path, or another reaction altogether, may exist. Any barrier between the gas and the path's start wasn't searched for in DFT. Beside those counts, a second search from 32 new starts, with another learned potential, offered DFT one further path. The lowest product was also sought by a second search, from new starts. Adsorbed forms were then sought again, by 356 relaxations on PET-MAD, this time also keeping those in which a proton passes to a base. Some began on the nearby NH₂ groups, which was only tried for hydrogen halides. DFT relaxed 5 of the new forms, which gave the adsorbed complex. ", "zero_point_terms": "They are harmonic, from the vibrations of 14 atoms at and around the reacting bonds, with all the others held. DFT's are from central differences of 0.03 Å, which soften the turning of an X–H, so that a free H₂'s or HF's reads up to about 200i cm⁻¹. "}, "known_errors": ["Where 17 saddles from the same search were set against experiments, mostly for small molecules on silicon and metals, r²SCAN+rVV10's energy from the gas was off by 0.38 eV on average (70% of their mean size), and too low in 16. Against seven measured activation energies of eliminations from silanes, halodisilanes and germanes in the gas, r²SCAN+rVV10 with zero-point terms was off by 0.18 eV on average (8%), and missed our mark on the changes between like reactions (0.28 eV off, or about 100% of their mean size). On those molecules ωB97M-V (7%) and CCSD(T) (5%) met our marks. The highest step of one atom's removal didn't predict the measured activation energies of eight whole etches of Si and SiO₂, and missed our mark. Three of those, all by halogens or their atoms, had a stage for which no path to a stable product was found, and the other five were off by 0.8 eV on average (about 80%). These checks, and any counts of repeated searches, are from calculations in our DFT code, another code. The quickest 26 of 28 steps that were searched afresh in both codes had the same sort of outcome, though in one a search found only a part of the path. Their r²SCAN+rVV10 barriers and other energies differed by a mean 0.018 eV (under 2%), and by at most 0.05 eV but for two reaction energies (0.13 and 0.28 eV), whose searches probably found different products. The other 2 weren't compared.", "In a random 44 steps with a whole barrier, a harder search from another seed moved that by a mean 0.04 eV (3%), and lowered no highest saddle by over 0.05 eV, but in two it found only a barrier 0.3 or 0.5 eV (5 or 48%) higher. Of eight with a partial or stray path, it lowered one by 1.05 eV (75% of those barriers' mean). Of 11 with no barrier, it gave a saddle in one. ", "Energies are electronic ones, extrapolated to no smearing, with no zero-point, thermal or entropy terms and no spin–orbit coupling. They hold for this slab and coverage, and the slab's size wasn't varied for this case.", "A lower adsorbed form may still lie nearby. "], "doubts": ["This is one patch of 1.2 nm² of one glass, whose sites differ from each other and from other patches'. Its top has tetrahedra that share an edge, which may be unusually reactive.", "Some of these results are doubtful; see the notes after them."], "reacting_bonds": {"mechanism_searched": "The reacting Si atom gains F, and the N atom from which it parts gains H. The proton goes by way of H₂O, which takes it and gives up one of its own.", "site_and_mechanism": "by a relay", "bonds_to_form": ["Si63–F106", "O108–H107", "N53–H109"], "bonds_to_break": ["F106–H107", "O108–H109", "Si63–N53"]}, "outcome": "Two saddles were found on the path. On the way other bonds change, and later change back (in intermediate 1, N97–H109 formed). A proton is held on the way by the surface's own N, so the surface helps this path as a base or a relay would. The relay gives its proton to the NH₂ on the reacting atom itself, which delivers it at the highest saddle, without the relay. Between the saddles that group turns and the water moves by 4 Å, which wasn't followed. ", "values": [{"quantity": "barrier", "definition": "The energy of saddle 2 less that of the adsorbed complex. It's the path's largest rise from a minimum to a later saddle. The path itself starts 0.23 eV above the latter, and no barrier between those two was calculated.", "eV": {"r²SCAN+rVV10": 1.43, "HSE06-D3(BJ)": 1.48, "rev-vdW-DF2": 1.53, "RPBE": 1.58}, "agreement": "The slab's 3 methods with dispersion span 0.10 eV, or 7% of r²SCAN+rVV10's value.", "zero_point_term_to_add_eV": {"r²SCAN+rVV10": 0.01}}, {"quantity": "saddle's energy from the gas", "definition": "The energy of saddle 2 less that of the reactants apart. It's negative where the saddle lies below the gas's level.", "eV": {"r²SCAN+rVV10": -0.23, "HSE06-D3(BJ)": -0.06, "rev-vdW-DF2": -0.04, "RPBE": 0.73}, "agreement": "The slab's 3 methods with dispersion agree on the sign, and span 0.19 eV, or 83% of r²SCAN+rVV10's value. RPBE, without dispersion, has the opposite sign to r²SCAN+rVV10.", "zero_point_term_to_add_eV": {"r²SCAN+rVV10": 0.21}}, {"quantity": "reverse barrier", "definition": "The energy of saddle 2 less that of the path's end. It's the largest such rise on the way back from the path's end.", "eV": {"r²SCAN+rVV10": 1.6, "HSE06-D3(BJ)": 1.58, "rev-vdW-DF2": 1.51, "RPBE": 1.41}, "agreement": "The slab's 3 methods with dispersion span 0.09 eV, or 6% of r²SCAN+rVV10's value.", "zero_point_term_to_add_eV": {"r²SCAN+rVV10": -0.01}}, {"quantity": "adsorption energy", "definition": "The energy of the adsorbed complex less that of the reactants apart. It's negative where the gas binds, and includes a proton's move to a base. Only places near the reacting sites were searched.", "eV": {"r²SCAN+rVV10": -1.65, "HSE06-D3(BJ)": -1.54, "rev-vdW-DF2": -1.58, "RPBE": -0.86}, "agreement": "The slab's 3 methods with dispersion agree on the sign, and span 0.11 eV, or 7% of r²SCAN+rVV10's value. RPBE, without dispersion, has the same sign as r²SCAN+rVV10.", "zero_point_term_to_add_eV": {"r²SCAN+rVV10": 0.2}}, {"quantity": "reaction energy", "definition": "The energy of the products apart less that of the reactants apart. It's negative where the step releases energy. The surface after was relaxed from this path's end, and may not be in its lowest form.", "eV": {"r²SCAN+rVV10": -1.29, "HSE06-D3(BJ)": -1.12, "rev-vdW-DF2": -1.09, "RPBE": -0.64}, "agreement": "The slab's 3 methods with dispersion agree on the sign, and span 0.20 eV, or 16% of r²SCAN+rVV10's value. RPBE, without dispersion, has the same sign as r²SCAN+rVV10.", "zero_point_term_to_add_eV": {"r²SCAN+rVV10": 0.13}}, {"quantity": "reaction energy before anything leaves", "definition": "The energy of the path's end less that of the reactants apart.", "eV": {"r²SCAN+rVV10": -1.83, "HSE06-D3(BJ)": -1.64, "rev-vdW-DF2": -1.56, "RPBE": -0.69}, "agreement": "The slab's 3 methods with dispersion agree on the sign, and span 0.27 eV, or 15% of r²SCAN+rVV10's value. RPBE, without dispersion, has the same sign as r²SCAN+rVV10.", "zero_point_term_to_add_eV": {"r²SCAN+rVV10": 0.23}}, {"quantity": "desorption energy of what leaves", "definition": "The energy of the products apart less that of the path's end. It includes the surface's relaxation afterwards, and no barrier to it was searched for.", "eV": {"r²SCAN+rVV10": 0.54, "HSE06-D3(BJ)": 0.52, "rev-vdW-DF2": 0.46, "RPBE": 0.05}, "agreement": "The slab's 3 methods with dispersion agree on the sign, and span 0.08 eV, or 15% of r²SCAN+rVV10's value. RPBE, without dispersion, has the same sign as r²SCAN+rVV10.", "zero_point_term_to_add_eV": {"r²SCAN+rVV10": -0.09}}], "rate_constants": {"about": "log₁₀ of rates in s⁻¹ over one saddle at one site, by harmonic transition-state theory. Each takes its method's energies, and r²SCAN+rVV10's quantum vibrations of the atoms that the zero-point terms cover, with those under 50 cm⁻¹ raised to that. The spread is that of the methods with dispersion. It isn't the whole error, since tunnelling, other paths, anharmonic motion and the other atoms' entropy are left out. None is given where a barrier is too low for the theory, or from a molecule that the method binds by under 3kT. They haven't been checked against measurements, and aren't rates of growth or etching.", "tables": [{"of": "From the adsorbed complex over saddle 2. ", "rates": [{"celsius": 25, "log10_per_second": {"r²SCAN+rVV10": -11.6, "HSE06-D3(BJ)": -12.5, "rev-vdW-DF2": -13.4, "RPBE": -14.2}, "spread_in_decades": 1.8}, {"celsius": 250, "log10_per_second": {"r²SCAN+rVV10": -1.0, "HSE06-D3(BJ)": -1.5, "rev-vdW-DF2": -2.1, "RPBE": -2.5}, "spread_in_decades": 1.1}, {"celsius": 600, "log10_per_second": {"r²SCAN+rVV10": 4.6, "HSE06-D3(BJ)": 4.3, "rev-vdW-DF2": 4.0, "RPBE": 3.7}, "spread_in_decades": 0.6}]}, {"of": "Backwards from the path's end over saddle 2. The molecule can desorb instead, so this doesn't rank gases by how readily they react.", "rates": [{"celsius": 25, "log10_per_second": {"r²SCAN+rVV10": -14.0, "HSE06-D3(BJ)": -13.6, "rev-vdW-DF2": -12.5, "RPBE": null}, "spread_in_decades": 1.5}, {"celsius": 250, "log10_per_second": {"r²SCAN+rVV10": -2.5, "HSE06-D3(BJ)": -2.2, "rev-vdW-DF2": -1.6, "RPBE": null}, "spread_in_decades": 0.9}, {"celsius": 600, "log10_per_second": {"r²SCAN+rVV10": 3.6, "HSE06-D3(BJ)": 3.8, "rev-vdW-DF2": 4.2, "RPBE": null}, "spread_in_decades": 0.6}]}]}, "notes": ["In the adsorbed complex a proton is already shared or has passed to a base, and no other bond has changed. That is the lowest state found before the highest saddle.", "Where two minima follow each other on the path, the saddle between them wasn't located. They can differ in conformation or in bonding.", "No saddle was located between the path's start and intermediate 1. But a chain of 23 DFT points joins them, in steps of at most 0.45 Å for an atom and 0.15 Å for a bond, and in r²SCAN+rVV10 its top lies at -1.32 eV, against -0.23 eV for saddle 2.", "A separate search over sites and conformers found no product of this equation alone that lies more than 0.05 eV below this path's."], "states": {"about": "All of these are r²SCAN+rVV10's, unless a key names another method. An atom's number is its place in the cell, and a bonded neighbour is any atom within about 1.3 times the sum of the covalent radii, which at a saddle can be a mere contact. Energies count from the surface before the step, with any arriving gas far away. An imaginary wavenumber is from DFT's curvature along a direction that the optimiser's model gave, so its size is roughly a lower limit. Stiff vibrations are the harmonic ones above 1300 cm⁻¹, of the atoms around the reacting bonds alone. A slab's gap and edges are those of the whole thin slab at its k-points, surface states and underside included, so they aren't the material's own. Where a molecule has no bound empty level, its LUMO is a state of its box. The dipole is the whole cell's, and is positive where its positive end is on top. Bader's charges are from VASP's smooth valence density, in basins that critic2 found, and in tests lay up to 0.23 e from those of our DFT code (about 6% of Si's, and 10% of H's). ", "in_order": [{"state": "the surface before the step", "is": "a minimum", "lengths_Å": {"Si63–N53": 1.77}, "stiff_vibrations_per_cm": [1545, 3506, 3606], "bonded_neighbours_Å": {"N53": "Si47 1.74, Si63 1.77, Si61 1.79", "Si63": "N97 1.72, N66 1.75, N53 1.77, N45 1.77"}, "bader_charges_e": {"N53": -2.3, "Si63": 3.08}, "gap_eV": {"r²SCAN+rVV10": 3.74, "HSE06-D3(BJ)": 4.34}, "band_edges_from_the_vacuum_eV": {"r²SCAN+rVV10": {"highest_filled": -4.52, "lowest_empty": -0.78}, "HSE06-D3(BJ)": {"highest_filled": -5.17, "lowest_empty": -0.83}}, "dipole_e_Å": 0.48}, {"state": "the first arriving gas", "is": "a molecule of HF", "lengths_Å": {"F106–H107": 0.92}, "stiff_vibrations_per_cm": [4055], "bonded_neighbours_Å": {"F106": "H107 0.92", "H107": "F106 0.92"}, "bader_charges_e": {"F106": -0.77, "H107": 0.77}, "homo_lumo_gap_eV": {"r²SCAN+rVV10": 9.72, "HSE06-D3(BJ)": 10.73}}, {"state": "the second arriving gas", "is": "a molecule of H₂O", "lengths_Å": {"O108–H109": 0.96}, "stiff_vibrations_per_cm": [1629, 3778, 3882], "bonded_neighbours_Å": {"O108": "H109 0.96, H110 0.96", "H109": "O108 0.96"}, "bader_charges_e": {"O108": -1.25, "H109": 0.62}, "homo_lumo_gap_eV": {"r²SCAN+rVV10": 7.19, "HSE06-D3(BJ)": 7.95}}, {"state": "the adsorbed complex", "is": "a minimum off the path, the lowest that was found before the step's heavy atoms react, which may lie at another site", "energy_eV": -1.65, "lengths_Å": {"O108–H107": 3.3, "F106–H107": 1.48, "O108–H109": 0.96, "H107–N91": 1.07, "F106–H89": 1.79}, "stiff_vibrations_per_cm": [1378, 1597, 1674, 2453, 3184, 3430, 3546, 3830], "bonded_neighbours_Å": {"H89": "N65 1.02", "N91": "H92 1.02, H93 1.06, H107 1.07, Si61 1.81", "F106": "none", "H107": "N91 1.07", "O108": "H109 0.96, H110 1.00", "H109": "O108 0.96"}, "bader_charges_e": {"H89": 0.52, "N91": -1.64, "F106": -0.82, "H107": 0.59, "O108": -1.33, "H109": 0.62, "sum over the atoms from the gas": -0.25}, "gap_eV": {"r²SCAN+rVV10": 3.81, "HSE06-D3(BJ)": 4.59}, "dipole_e_Å": 0.26, "other_bonds_since_the_reactants": "N91–H107 formed"}, {"state": "the path's start", "is": "a minimum", "energy_eV": -1.43, "lengths_Å": {"Si63–F106": 4.67, "O108–H107": 1.43, "N53–H109": 4.19, "F106–H107": 1.0, "O108–H109": 1.05, "Si63–N53": 1.74}}, {"state": "intermediate 1", "is": "a minimum", "energy_eV": -1.57, "lengths_Å": {"Si63–F106": 3.43, "O108–H107": 1.0, "N53–H109": 3.18, "F106–H107": 1.56, "O108–H109": 2.88, "Si63–N53": 1.72}, "other_bonds_since_the_reactants": "N97–H109 formed"}, {"state": "saddle 1", "is": "a saddle", "energy_eV": -0.77, "lengths_Å": {"Si63–F106": 2.13, "O108–H107": 1.0, "N53–H109": 3.09, "F106–H107": 1.55, "O108–H109": 2.89, "Si63–N53": 1.82}, "angles_deg": {"H107–F106–Si63": 110, "N53–Si63–F106": 161, "F106–H107–O108": 177, "H109–O108–H107": 59, "O108–H109–N53": 124, "Si63–N53–H109": 50}, "stiff_vibrations_per_cm": [1565, 1633, 1644, 3072, 3247, 3401, 3488, 3823], "bonded_neighbours_Å": {"N53": "Si47 1.74, Si61 1.80, Si63 1.82", "Si63": "N66 1.73, N45 1.75, N53 1.82, N97 1.91, F106 2.13", "F106": "Si63 2.13", "H107": "O108 1.00", "O108": "H110 0.96, H107 1.00", "H109": "N97 1.03"}, "bader_charges_e": {"N53": -2.28, "Si63": 3.08, "F106": -0.85, "H107": 0.67, "O108": -1.29, "H109": 0.51}, "gap_eV": {"r²SCAN+rVV10": 3.59, "HSE06-D3(BJ)": 4.21}, "dipole_e_Å": 0.55, "other_bonds_since_the_reactants": "N97–H109 formed"}, {"state": "intermediate 2", "is": "a minimum", "energy_eV": -0.82, "lengths_Å": {"Si63–F106": 1.82, "O108–H107": 0.98, "N53–H109": 3.07, "F106–H107": 1.68, "O108–H109": 3.01, "Si63–N53": 1.87}, "other_bonds_since_the_reactants": "N97–H109 formed"}, {"state": "intermediate 3", "is": "a minimum", "energy_eV": -0.86, "lengths_Å": {"Si63–F106": 1.8, "O108–H107": 0.96, "N53–H109": 2.48, "F106–H107": 3.2, "O108–H109": 3.72, "Si63–N53": 1.89}, "other_bonds_since_the_reactants": "N97–H109 formed"}, {"state": "saddle 2", "is": "a saddle", "energy_eV": -0.23, "lengths_Å": {"Si63–F106": 1.65, "O108–H107": 0.96, "N53–H109": 1.72, "F106–H107": 3.39, "O108–H109": 3.89, "Si63–N53": 2.82}, "angles_deg": {"H107–F106–Si63": 117, "N53–Si63–F106": 158, "F106–H107–O108": 42, "H109–O108–H107": 139, "O108–H109–N53": 151, "Si63–N53–H109": 53}, "stiff_vibrations_per_cm": [1504, 1632, 1663, 2584, 3147, 3411, 3666, 3829], "bonded_neighbours_Å": {"N53": "Si47 1.67, Si61 1.67", "Si63": "F106 1.65, N66 1.71, N45 1.72, N97 1.81", "F106": "Si63 1.65", "H107": "O108 0.96", "O108": "H107 0.96, H110 0.97", "H109": "N97 1.07"}, "bader_charges_e": {"N53": -2.19, "Si63": 3.11, "F106": -0.87, "H107": 0.63, "O108": -1.31, "H109": 0.54}, "gap_eV": {"r²SCAN+rVV10": 3.63, "HSE06-D3(BJ)": 4.23}, "dipole_e_Å": 0.49, "other_bonds_since_the_reactants": "N97–H109 formed"}, {"state": "the path's end", "is": "a minimum", "energy_eV": -1.83, "lengths_Å": {"Si63–F106": 1.64, "O108–H107": 0.97, "N53–H109": 1.02, "F106–H107": 3.31, "O108–H109": 6.78, "Si63–N53": 2.9}, "stiff_vibrations_per_cm": [1571, 1619, 3466, 3556, 3660, 3666, 3735], "bonded_neighbours_Å": {"N53": "H109 1.02, Si47 1.74, Si61 1.76", "Si63": "F106 1.64, N97 1.69, N66 1.75, N45 1.77", "F106": "Si63 1.64", "H107": "O108 0.97", "O108": "H110 0.97, H107 0.97", "H109": "N53 1.02"}, "bader_charges_e": {"N53": -1.96, "Si63": 3.12, "F106": -0.87, "H107": 0.61, "O108": -1.27, "H109": 0.44}, "gap_eV": {"r²SCAN+rVV10": 4.06, "HSE06-D3(BJ)": 4.79}, "dipole_e_Å": 0.04}, {"state": "the surface after the step", "is": "a minimum", "lengths_Å": {"Si63–F106": 1.63, "N53–H109": 1.02, "Si63–N53": 2.95}, "stiff_vibrations_per_cm": [1565, 3470, 3558, 3660], "bonded_neighbours_Å": {"N53": "H109 1.02, Si47 1.73, Si61 1.75", "Si63": "F106 1.63, N97 1.69, N66 1.75, N45 1.77", "F106": "Si63 1.63", "H109": "N53 1.02"}, "bader_charges_e": {"N53": -1.96, "Si63": 3.12, "F106": -0.87, "H109": 0.43}, "gap_eV": {"r²SCAN+rVV10": 3.93, "HSE06-D3(BJ)": 4.58}, "band_edges_from_the_vacuum_eV": {"r²SCAN+rVV10": {"highest_filled": -4.72, "lowest_empty": -0.79}, "HSE06-D3(BJ)": {"highest_filled": -5.35, "lowest_empty": -0.77}}, "dipole_e_Å": 0.32}, {"state": "the leaving gas", "is": "a molecule of H₂O", "lengths_Å": {"O108–H107": 0.96}, "stiff_vibrations_per_cm": [1632, 3779, 3883], "bonded_neighbours_Å": {"H107": "O108 0.96", "O108": "H110 0.96, H107 0.96"}, "bader_charges_e": {"H107": 0.61, "O108": -1.22}, "homo_lumo_gap_eV": {"r²SCAN+rVV10": 7.2, "HSE06-D3(BJ)": 7.95}}]}, "structures": {"about": "Positions in Å of the reacting groups and the atoms that hold them, with the vacuum along +z. The minima and saddles are r²SCAN+rVV10's. The slab is periodic in its plane, so two bonded atoms may be printed a cell apart.", "the path's start": "N45 13.03 5.35 11.28; Si47 10.02 5.75 11.45; N53 10.51 4.11 11.82; Si61 9.41 2.77 12.29; Si63 12.17 4.25 12.34; N66 12.95 2.71 12.57; N97 12.22 5.03 13.94; F106 16.10 5.50 14.53; H107 15.34 4.98 14.91; O108 14.24 4.19 15.38; H109 13.43 4.52 14.81; H110 14.04 4.46 16.29", "saddle 1": "N45 13.01 5.36 11.25; Si47 10.07 5.72 11.44; N53 10.58 4.10 11.83; Si61 9.46 2.77 12.27; Si63 12.28 4.29 12.43; N66 12.96 2.71 12.58; N97 11.64 4.96 14.10; F106 13.94 4.89 13.62; H107 14.17 3.87 14.77; O108 14.27 3.20 15.50; H109 11.66 4.13 14.72; H110 14.65 3.68 16.25", "saddle 2": "N45 13.13 5.39 11.39; Si47 10.03 5.69 11.45; N53 10.31 4.09 11.84; Si61 9.40 2.76 12.27; Si63 12.94 4.43 12.81; N66 13.10 2.73 12.68; N97 11.64 4.78 14.02; F106 14.14 4.92 13.82; H107 13.48 7.61 15.78; O108 13.16 6.70 15.69; H109 10.77 4.67 13.40; H110 13.78 6.29 15.06", "the path's end": "N45 13.12 5.37 11.43; Si47 10.05 5.76 11.43; N53 10.33 4.06 11.68; Si61 9.35 2.74 12.28; Si63 12.89 4.50 12.95; N66 13.06 2.78 12.71; N97 11.76 5.09 14.06; F106 14.23 4.87 13.84; H107 15.03 8.03 14.43; O108 15.17 7.26 14.99; H109 11.00 3.70 11.00; H110 14.70 6.54 14.53"}, "notes_on_the_results": {"doubts": ["Another proposed path, which might be lower, came to nothing in DFT. What stays took another site."]}, "run_times": ["search for the lowest product with the learned potential PET-MAD and D3(BJ), 2 runs (107 to 110 atoms): 669 to 705 s each on 16 vCPUs (AMD EPYC).", "search for the step's paths with the learned potential PET-MAD and D3(BJ) (110 atoms): 16,799 s on 16 vCPUs (AMD EPYC).", "starts for a second search with the learned potential PET-MAD and D3(BJ) (110 atoms): 395 s on 8 vCPUs (AMD EPYC).", "searches for saddles and their ends with a learned potential, and not DFT (110 atoms): 219 s on one shared H100.", "single points on a second search's paths with the learned potential PET-MAD and D3(BJ) (110 atoms): 159 s on 4 vCPUs (AMD EPYC).", "r²SCAN+rVV10 relaxation in VASP, with the learned potential PET-MAD choosing the steps, 24 runs (105 to 110 atoms): 170 to 2,031 s each on 32 vCPUs (AMD EPYC, Intel Xeon).", "r²SCAN+rVV10 single point in VASP, after a rough start in RPBE, 34 runs (105 to 110 atoms): 155 to 427 s each on 32 vCPUs (AMD EPYC, Intel Xeon).", "r²SCAN+rVV10 relaxation of a molecule in VASP, with the learned potential PET-MAD choosing the steps, 4 runs (2 to 3 atoms): 44 to 112 s each on 8 vCPUs (AMD EPYC).", "r²SCAN+rVV10 single point of a molecule in VASP, after a rough start in RPBE, 4 runs (2 to 3 atoms): 88 to 98 s each on 8 vCPUs (AMD EPYC).", "r²SCAN+rVV10 search for saddles and their ends in VASP, with the learned potential PET-MAD choosing the steps (110 atoms): 11,244 s on 32 vCPUs (AMD EPYC).", "first guesses at the step's saddles with the learned potential PET-MAD and D3(BJ) (107 atoms): 385 s on 16 vCPUs (AMD EPYC).", "relaxations with a learned potential, and not DFT (107 atoms): 66 s on one shared H100.", "checks of the proposed structures with the learned potential PET-MAD and D3(BJ) (107 atoms): 31 s on 8 vCPUs (AMD EPYC).", "rev-vdW-DF2 single point of a molecule in VASP, after a rough start in RPBE, 4 runs (2 to 3 atoms): 25 to 38 s each on 8 vCPUs (AMD EPYC, Intel Xeon).", "RPBE single point of a molecule in VASP, after a rough start in RPBE, 4 runs (2 to 3 atoms): 18 to 20 s each on 8 vCPUs (AMD EPYC, Intel Xeon).", "HSE06-D3(BJ) single point of a molecule in VASP, after a rough start in RPBE, 4 runs (2 to 3 atoms): 24 to 30 s each on 8 vCPUs (AMD EPYC, Intel Xeon).", "rev-vdW-DF2 single point in VASP, after a rough start in RPBE, 11 runs (105 to 110 atoms): 97 to 186 s each on 16 vCPUs (AMD EPYC, Intel Xeon).", "RPBE single point in VASP, after a rough start in RPBE, 11 runs (105 to 110 atoms): 78 to 129 s each on 16 vCPUs (AMD EPYC, Intel Xeon).", "HSE06-D3(BJ) single point in VASP, after a rough start in RPBE, 11 runs (105 to 110 atoms): 169 to 470 s each on 32 vCPUs (AMD EPYC, Intel Xeon).", "r²SCAN+rVV10 force constants by finite differences in VASP, 11 runs (105 to 110 atoms): 2,410 to 7,016 s each on 32 vCPUs (AMD EPYC, Intel Xeon).", "r²SCAN+rVV10 force constants by finite differences in VASP, 4 runs (2 to 3 atoms): 263 to 425 s each on 8 vCPUs (AMD EPYC, Intel Xeon).", "search for adsorbed complexes with the learned potential PET-MAD and D3(BJ), 6 runs (110 atoms): 642 to 901 s each on 16 vCPUs (AMD EPYC, Intel Xeon).", "r²SCAN+rVV10 search for a saddle and its ends in VASP, with the learned potential PET-MAD choosing the steps, 2 runs (110 atoms): 1,565 to 2,340 s each on 32 vCPUs (Intel Xeon).", "r²SCAN+rVV10 chain of points between two minima in VASP, with the learned potential PET-MAD choosing the steps (110 atoms): 3,009 s on 32 vCPUs (Intel Xeon).", "r²SCAN+rVV10 relaxation in VASP, by BFGS steps, 2 runs (107 to 110 atoms): 1,089 to 1,329 s each on 32 vCPUs (AMD EPYC)."]}